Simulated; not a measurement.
{"formula": "MnPt5Si", "space_group": "P4/mmm", "property": "Bader charges", "method": {"name": "r²SCAN, with Bader's analysis of the density", "program": "our DFT code", "known_error": "In our tests on over 100 crystals, our DFT code's and VASP's mean charges of an element differed by 0.01 e in the median, and by about 0.3 e at most, in perchlorates, where our DFT code's match a calculation with all the electrons."}, "notes": ["Sites are numbered by element in the order of the structure's list, and are given only where an element's atoms differ by 0.05 e or more.", "A Bader charge is not an oxidation state: in a salt it's usually smaller, and in an alloy it also counts how the atoms share the space.", "Our own script averages the atoms' charges, and gives any maximum of the density on a bond between two like atoms of a non-metal or metalloid to those atoms.", "Electrons between the atoms, as in an electride, count as an atom's unless the density has a maximum there.", "The values leave out spin–orbit coupling.", "The remaining notes are on the crystal's structure and ground state.", "r²SCAN can give a metal moments that are too large, or that the real one lacks, and can choose the wrong order."], "structure": {"cell": {"a": 3.907, "c": 6.986}, "sites": [["Mn", "1a", 0, 0, 0], ["Pt", "1c", 0.5, 0.5, 0], ["Pt", "4i", 0, 0.5, 0.2891], ["Si", "1d", 0.5, 0.5, 0.5]], "relaxed_in": "r²SCAN", "starting_structure": "a calculated one from the Alexandria database"}, "values": {"mean_charges_e": {"Mn": 1.14, "Pt": -0.56, "Si": 1.65}, "charges_of_unlike_sites_e": {"Pt1": -0.44, "Pt2": -0.59}, "mean_basin_volumes_Å3": {"Mn": 9.8, "Pt": 17.9, "Si": 7.3}}, "ground_state": {"method": "r²SCAN", "program": "our DFT code", "energy_above_hull_meV_per_atom": 6, "magnetic_order": "ferromagnetic"}, "run_times": {"this_property": ["Our DFT code, r²SCAN single point with Bader charges (7 atoms, 800 k-points, spin-polarised): 64 s on 4 vCPUs (AMD EPYC)."]}}